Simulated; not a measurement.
{"formula": "Lu0.5Ho1.5Ge2O7", "space_group": "P4_12_12", "property": "random alloy", "of": {"alloy": "(Lu1-xHox)2Ge2O7", "x": 0.75}, "method": {"name": "r²SCAN on a special quasirandom cell of 88 atoms, at 0 K and without the entropy of mixing; the gap is HSE06's without spin–orbit coupling, self-consistent on one k-point, plus what a dense mesh adds in the end members, and with degenerate band edges averaged", "program": "Our DFT code, and icet 4.0 for the arrangement", "known_error": "In our tests on crystals other than halides to which it gave 4 to 6 eV, HSE06 missed 14 measured band gaps by 0.4 eV on average, nearly always too narrow, and 28 edges of absorption by as much, either way."}, "notes": ["Real 4f levels can lie within the gap, and absorb light below it.", "In our tests two codes' mixing energies differed by up to 1.3 meV per atom, which here would be 0.04 eV in the interaction parameter.", "Holding 4f in the core leaves false steps in volume: in our tests on insulators it was about 2% too large with Pr or Nd and 1 to 2% too small with Dy to Tm, against about 0.5% too large with La, Y or Lu. So the end members' difference in size, and the mixing energy that comes from it, can be far off where that difference is small.", "The cell holds only 4 Lu atoms, so it is a rough stand-in for a random alloy, above all for the bowing.", "The distances are means over each shared site's 7 nearest atoms.", "Ho is calculated as trivalent, with its 4f electrons held in the core, so their moment and levels are left out. Its PAW file is pslibrary's, regenerated with an added f projector that was set by agreement with VASP.", "Holding 4f in the core leaves false steps in formation energy from one lanthanide to the next. In our tests against measurement, and relative to La₂O₃, the sesquioxides in plain r²SCAN are bound too weakly by 0.4 eV for each Pr, 0.25 for Nd and 0.1 for Sm, and too strongly by up to 0.1 for Tb to Er and 0.2 for Tm. Gd's and Lu's, with 4f in the valence, are 0.15 and 0.2 too weak on that scale. The steps are smaller in alloys. A frozen 4f shell overstates the lanthanides' contraction. In our r²SCAN tests against measured cells, insulators' volumes were typically 2% too large with Pr or Nd and 1 to 2% too small with Dy to Tm, against 0.5% too large with Y, La or Lu."], "caution": "Some of these results are doubtful; see the notes after them.", "structure": {"cell": {"a": 6.764, "c": 12.323}, "sites": [[{"Lu": 0.25, "Ho": 0.75}, "8b", 0.1262, 0.3543, 0.1145], ["Ge", "8b", 0.1004, 0.1513, 0.6313], ["O", "4a", 0.804, 0.804, 0], ["O", "8b", 0.0337, 0.0776, 0.8723], ["O", "8b", 0.064, 0.6622, 0.179], ["O", "8b", 0.1431, 0.3186, 0.2943]], "relaxed_in": "r²SCAN", "starting_structure": "one between the relaxed Lu2Ge2O7 and Ho2Ge2O7, both begun in the structure of Lu2Ge2O7, which is a calculated one from the Materials Project"}, "values": {"band_gap_eV": 5.74, "band_gap_with_spin_orbit_eV": null, "gap_type": "direct", "valence_top_at": "Γ", "conduction_bottom_at": "Γ", "bowing_at_this_x_eV": 0.02, "end_members_gaps_in_this_structure_eV": {"Lu2Ge2O7": 5.65, "Ho2Ge2O7": 5.78}, "mixing_energy_meV_per_atom": 0.2, "interaction_parameter_eV_per_shared_site": 0.006, "formation_energy_eV_per_atom": -2.863, "density_g_per_cm3": 6.98, "volume_Å3_per_atom": 12.82, "volume_above_vegards_law_percent": 0.0, "mean_nearest_neighbour_distances_Å": {"Lu–O": 2.3, "Ho–O": 2.32}}, "ground_state": {"method": "r²SCAN", "program": "our DFT code", "energy_above_hull_meV_per_atom": 14}, "notes_on_the_results": {"notes": ["Those differ slightly, which adds to the error of any difference between the runs, and can by itself fail a check.", "The gap with spin–orbit coupling isn't given, since our DFT code can't add it with the PAW data that hold the 4f electrons of Ho in the core.", "Among measured and predicted phases the hull is of Ho2Ge2O7 (Fd-3m) and Lu2Ge2O7 (Fd-3m), and lies 14 meV per atom below the end members in this structure, from which the mixing energy is taken.", "The structure is the supercell's average, in Lu2Ge2O7's symmetry, and the atoms lie up to 0.06 Å from its sites. A learned potential took the relaxation's first steps, and DFT finished it.", "The formation energy is relative to hcp Ho (taken without spin, though weak 5d moments would lower that metal by about 20 meV per atom in r²SCAN with 4f frozen), hcp Lu (ferromagnetic in r²SCAN, unlike the real metal; the moments lower that metal by about 25 meV per Lu atom), diamond Ge and O₂ molecules.", "The Lu₂Ge₂O₇ on the hull lies 18 meV per atom below a measured form, which is in space group P4_12_12 (COD 1563634)."]}, "run_times": {"this_property": ["The learned potential PET-MAD, first guess at the structure, which DFT may not use (44 atoms): 15 s on 4 vCPUs (AMD EPYC).", "Our DFT code, r²SCAN single point (44 atoms, 16 k-points, spin-polarised): 45 s on 4 vCPUs (AMD EPYC).", "Our DFT code, r²SCAN single point (44 atoms, 64 k-points): 24 s on 16 vCPUs (AMD EPYC).", "Our DFT code, r²SCAN relaxation (44 atoms, 16 k-points, 5 steps): 18 s on 16 vCPUs (AMD EPYC).", "Our DFT code, r²SCAN single point with band energies (44 atoms, 16 k-points, bands at 30 k-points): 22 s on 16 vCPUs (AMD EPYC).", "Our DFT code, r²SCAN single point with band energies (44 atoms, 16 k-points, bands at 3 k-points): 31 s on 4 vCPUs (AMD EPYC).", "The learned potential PET-OMat, first guess at the structure, which DFT may not use (44 atoms): 9 s on 4 vCPUs (Intel Xeon).", "Our DFT code, r²SCAN single point, 3 runs (44 atoms, 16 k-points): from 65 s to 72 s on 4 vCPUs (Intel Xeon), summing to 3.5 min.", "Our DFT code, r²SCAN single point (44 atoms, 64 k-points): 34 s on 16 vCPUs (Intel Xeon).", "Our DFT code, r²SCAN relaxation, 2 runs: 13 s (44 atoms, 16 k-points, 6 steps) and 49 s (88 atoms, 2×2×2 k-mesh, 5 steps) on 16 vCPUs (Intel Xeon).", "Our DFT code, r²SCAN single point with band energies (44 atoms, 16 k-points, bands at 30 k-points): 53 s on 16 vCPUs (Intel Xeon).", "Our DFT code, r²SCAN single point with band energies, 2 runs: 49 s (44 atoms, 16 k-points, bands at 3 k-points) and 51 s (88 atoms, 1 k-point, bands at 1 k-point) on 4 vCPUs (Intel Xeon).", "The learned potential PET-OMat, relaxations of the shaken end members, with the choice of their supercell (88 atoms): 38 s on 4 vCPUs (Intel Xeon).", "Our DFT code, HSE06 single point with band energies, 2 runs (44 atoms, bands at 1 k-point): 30 s (2 k-points) and 43 s (8 k-points) on 16 vCPUs.", "Our DFT code, HSE06 single point with band energies, 2 runs (44 atoms, bands at 1 k-point): 2.1 min (2 k-points) and 3.3 min (8 k-points) on 16 vCPUs.", "icet and the learned potential PET-OMat, search for a special quasirandom structure, and its relaxation to start DFT from (88 atoms): 31 s on 4 vCPUs (Intel Xeon).", "Our DFT code, HSE06 single point with unfolded bands (88 atoms, 1 k-point, bands at 1 k-point): 6.3 min on 16 vCPUs (AMD EPYC).", "Together these used 4.9 vCPU-hours.", "Its runs, timed or not, include those on its pure end members."]}}